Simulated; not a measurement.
{"formula": "Bi2O3", "space_group": "P2_1/c", "property": "surface energy and band edges", "of": {"face": "(1 1 -1)", "termination": "O, with Bi at 0.13 Å, Bi at 0.30 Å, O at 0.46 Å and BiO2 at 0.67 Å beneath it as cut"}, "method": {"name": "r²SCAN on a slab, with HSE06 for the band edges that are marked so", "program": "dft", "known_error": "In our tests on ten faces, ionisation energies were on average 0.4 eV off in HSE06 and 0.8 in r²SCAN, and up to 1.1 and 1.7 too low (MgO), and seven faces' affinities 0.3 and 0.4 eV off on average, and up to 0.9 and 1.2; the surface energy is untested."}, "notes": ["The cut breaks 5.4 Bi–O (2.21 Å) bonds per nm², besides 5.4 Bi–O (2.82 Å) contacts, for the two new faces together.", "The slab is bare and stoichiometric. A learned potential (PET-OMat) chose its cut and starting positions, from which r²SCAN relaxed it, with its middle held. A reconstruction may have been missed.", "The remaining notes are on the crystal's structure and ground state.", "With spin–orbit coupling a gap in r²SCAN is usually too narrow, so it needn't be nearer the real one than the gap without."], "structure": {"cell": {"a": 5.87, "b": 8.222, "c": 7.514, "beta": 112.94}, "sites": [["Bi", "4e", 0.0239, 0.1821, 0.3623], ["Bi", "4e", 0.4589, 0.5419, 0.723], ["O", "4e", 0.232, 0.5288, 0.9911], ["O", "4e", 0.2652, 0.5478, 0.3731], ["O", "4e", 0.277, 0.1963, 0.2084]], "relaxed_in": "r²SCAN", "starting_structure": "a measured one from the Crystallography Open Database", "slab": {"atoms": 100, "thickness_A": 22.6, "surface_cell": {"a": 7.52, "b": 10.1, "gamma": 103.1}}}, "values": {"surface_energy_J_per_m2": 0.36, "ionisation_energy_eV": 5.2, "electron_affinity_eV": 2.44, "ionisation_energy_hse06_eV": 5.6, "electron_affinity_hse06_eV": 2.23, "gap_at_face_eV": 2.76, "tensile_surface_stress_averaged_over_directions_N_per_m": -0.1, "outer_atoms_move_out_from_slab_middle_A": {"O": -0.2}}, "ground_state": {"method": "r²SCAN", "program": "dft", "energy_above_hull_meV_per_atom": 0, "magnetic_order": "none"}, "notes_on_the_results": {"notes": ["The values leave out spin–orbit coupling, which takes the crystal's gap from 2.76 to 2.48 eV, and can move both band edges.", "The remaining notes are on the crystal's structure and ground state.", "Without spin–orbit coupling, a wide gap in r²SCAN of an oxide of Bi is typically within about 10% of the measured edge of absorption."]}, "run_times": {"this_property": ["The learned potential PET-OMat, first guess at the structure, which DFT may not use (20 atoms): 11 s on 4 vCPUs (AMD EPYC).", "The learned potential PET-OMat, screening and relaxations of candidate slabs, 4 runs: from 1.7 min (at most 128 atoms, 1 face) to 6.8 min (at most 128 atoms, 16 faces) on 16 vCPUs (AMD EPYC), summing to 14 min.", "r²SCAN relaxation in a fixed cell, 6 runs (cell with vacuum): from 3.1 min (40 atoms, 9 k-points, 6 steps) to 15 min (100 atoms, 6 k-points, 7 steps) on 16 vCPUs, summing to 43 min.", "r²SCAN single point, 7 runs (cell with vacuum): from 34 s (40 atoms, 9 k-points) to 2.4 min (100 atoms, 6 k-points) on 16 vCPUs, summing to 7.4 min.", "r²SCAN single point, 5 runs: from 17 s (20 atoms, 36 k-points) to 69 s (40 atoms, 6 k-points, cell with vacuum) on 4 vCPUs (Intel Xeon), summing to 3.5 min.", "r²SCAN single point with band energies, 3 runs (cell with vacuum): from 6.0 min (60 atoms, 9 k-points, bands at 16 k-points) to 11 min (100 atoms, 6 k-points, bands at 17 k-points) on 16 vCPUs, summing to 25 min.", "r²SCAN single point with band energies, 2 runs (20 atoms, bands at 1 k-point): 19 s (24 k-points) and 33 s (36 k-points) on 4 vCPUs (Intel Xeon).", "HSE06 single point with band energies (20 atoms, 36 k-points, bands at 4 k-points): 4.2 min on 16 vCPUs (Intel Xeon).", "HSE06 single point, 3 runs (cell with vacuum): from 10 min (40 atoms, 6 k-points) to 3.1 h (60 atoms, 4 k-points) on 16 vCPUs, summing to 3.6 h.", "Together these used 84 vCPU-hours.", "These runs were for 3 cuts of its faces together."]}}